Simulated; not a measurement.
{"formula": "Ba2SrIn2As4", "space_group": "C2/m", "property": "lattice thermal conductivity", "of": {"temperature_K": 600}, "method": {"name": "the phonons' Boltzmann equation with three-phonon, four-phonon and isotope scattering, and wave-like tunnelling between branches, on forces from r²SCAN+rVV10", "program": "The DFT code, phono3py 4.13 and FourPhonon 1.3, with our own scripts for the force constants", "known_error": "In our test of r²SCAN near 300 K on 7 crystals with such strongly damped phonons, it was typically a factor of 1.4 from the measured value, and mostly too low."}, "notes": ["Ba and Sr are ordered here on sites with like surroundings, over which a real sample may mix them at random. The conductivity is the ordered model's. Scattering by disorder is left out, so the disordered alloy's may be several times lower, above all where it mixes unlike masses.", "The conductivity is a mean over directions, for the perfect lattice as it is at 0 K, whether or not that survives to this temperature.", "The force constants were fitted to the forces in 158 randomly displaced supercells, with Born charges found by perturbation theory with r²SCAN.", "The strongest bonds set the cubic forces' share, which says little of a loosely held atom.", "The carriers' medians are weighted by the heat that each mode carries, and that of the free path needn't be the product of the other two. These medians follow whichever modes still carry the heat, so more scattering can raise them.", "Branches are counted from the lowest at each wavevector.", "The phonons' mesh has 1,350 wavevectors, and a listed mode's share of the heat is that of all its equivalent wavevectors together. The modes nearest Γ also stand for the longer waves that the mesh misses, so their shares, and those of the lowest frequencies, depend on the mesh.", "Tunnelling between branches is in the conductivity, and is left out of the shares of the heat and of the medians.", "An element's sites are numbered in the order in which the structure lists them.", "Wavevectors q are in the reciprocal axes of the conventional cell."], "caution": "Some of these results are doubtful; see the notes after them.", "values": {"conductivity_W_per_m_K": 0.86, "conductivity_by_axis_W_per_m_K": {"a": 0.71, "b": 1.2, "c": 0.66}, "isotopically_pure_conductivity_W_per_m_K": 0.86, "conductivity_in_100_nm_grains_W_per_m_K": 0.73, "conductivity_by_axis_within_one_100_nm_grain_W_per_m_K": {"a": 0.6, "b": 1.0, "c": 0.55}, "frequency_below_which_heat_is_carried_in_100_nm_grains_cm-1": {"50%": 41, "90%": 97}, "percent_of_heat_by_the_lowest_three_branches_in_100_nm_grains": 69, "lattice_thermal_diffusivity_mm2_per_s": 0.62, "isochoric_heat_capacity_MJ_per_m3_K": 1.38, "heat_carriers": {"median_free_path_nm": 11, "median_speed_km_per_s": 1.8, "median_lifetime_ps": 5.5, "percent_of_heat_capacity_that_carries_half_the_heat": 0.98}, "frequency_below_which_heat_is_carried_cm-1": {"50%": 36, "90%": 90}, "percent_of_heat_by_frequency_cm-1": {"0 to 20": 19, "20 to 40": 37, "40 to 60": 21, "60 to 80": 10, "80 to 100": 6, "100 to 120": 2, "120 to 140": 1, "over 140": 5}, "percent_of_heat_by_branch": {"1": 20, "2": 26, "3": 28, "4": 3, "5": 3, "6": 2, "7 to 27": 17}, "modes_that_carry_the_most_heat": [{"branch": 3, "at": "q = (0, 1/15, 0)", "equivalent_wavevectors": 2, "frequency_cm-1": 20, "speed_km_per_s": 3.9, "lifetime_ps": 35, "percent_of_heat": 3.6}, {"branch": 3, "at": "q = (0, 0, 1/9)", "equivalent_wavevectors": 2, "frequency_cm-1": 18, "speed_km_per_s": 3.7, "lifetime_ps": 26, "percent_of_heat": 2.1}, {"branch": 3, "at": "q = (1/5, 1/15, 0)", "equivalent_wavevectors": 4, "frequency_cm-1": 25, "speed_km_per_s": 3.7, "lifetime_ps": 13, "percent_of_heat": 1.8}, {"branch": 3, "at": "q = (1/5, 1/15, −1/9)", "equivalent_wavevectors": 4, "frequency_cm-1": 27, "speed_km_per_s": 3.6, "lifetime_ps": 12, "percent_of_heat": 1.6}, {"branch": 3, "at": "q = (1/5, 0, 0)", "equivalent_wavevectors": 2, "frequency_cm-1": 15, "speed_km_per_s": 3.6, "lifetime_ps": 25, "percent_of_heat": 1.6}, {"branch": 2, "at": "q = (1/5, 0, −1/9)", "equivalent_wavevectors": 2, "frequency_cm-1": 12, "speed_km_per_s": 2.2, "lifetime_ps": 48, "percent_of_heat": 1.4}, {"branch": 3, "at": "q = (0, 1/15, 1/9)", "equivalent_wavevectors": 4, "frequency_cm-1": 25, "speed_km_per_s": 3.5, "lifetime_ps": 10.0, "percent_of_heat": 1.2}, {"branch": 3, "at": "q = (1/5, 0, −1/9)", "equivalent_wavevectors": 2, "frequency_cm-1": 19, "speed_km_per_s": 3.4, "lifetime_ps": 18, "percent_of_heat": 1.2}], "heat_capacity_weighted_anharmonic_linewidth_percent_of_frequency": 4.9, "cubic_forces_at_classical_thermal_displacements_percent_of_harmonic": 29, "four_phonon_percent_of_heat_carrying_phonons_scattering": 11, "tunnelling_percent_of_conductivity": 17}, "structure": {"cell": {"a": 16.618, "b": 4.342, "c": 7.875, "beta": 109.09}, "sites": [["Ba", "4i", 0.1242, 0, 0.5487], ["Sr", "2a", 0, 0, 0], ["In", "4i", 0.332, 0, 0.0136], ["As", "4i", 0.214, 0, 0.2047], ["As", "4i", 0.4771, 0, 0.2695]], "relaxed_in": "r²SCAN+rVV10", "starting_structure": "a calculated one from the Alexandria database"}, "ground_state": {"method": "r²SCAN+rVV10", "program": "dft", "energy_above_hull_meV_per_atom": 14, "magnetic_order": "none"}, "notes_on_the_results": {"notes": ["The conductivity would be 11% higher without four-phonon scattering, and 1% lower in the relaxation-time approximation.", "Our own correction for the longest sound waves, which phono3py's mesh samples poorly, gives 9% of the conductivity.", "The grains' walls are taken to scatter every phonon. The conductivity in grains includes 0.14 W/(m K) of tunnelling, which was calculated again with the walls' scattering added to the modes' widths. The values by axis within one grain include tunnelling.", "Tunnelling isn't calculated again for the mean values without four-phonon scattering and with one isotope of each element, but is held at 0.14 W/(m K).", "By the fitted force constants, the lowest optical mode at Γ is 53 cm⁻¹, with 33% of its kinetic energy on In, 29% on Ba, 20% on Sr and 18% on As (12% on As2); and the lowest mode of the waves that double the cell, at q = (0, 0, 1/2), is 27 cm⁻¹, moving the atoms mostly along b, with 35% of its kinetic energy on In, 32% on As (21% on As1 and 11% on As2), 21% on Ba and 11% on Sr. Under 40 cm⁻¹ the fit can be off by tens of cm⁻¹, and can hide a weak instability. A mode can be low because its atoms are heavy, so these shares needn't show which atom is held most loosely.", "At 600 K its phonons are strongly damped. Heat then also shifts their frequencies, which is left out, and can change the value by a third or more.", "A separate calculation of its harmonic spectrum, by frozen waves, found no imaginary mode at its own wavevectors.", "The remaining notes are on the crystal's structure and ground state.", "In r²SCAN+rVV10, a gap as narrow as this crystal's is often half the real one, or less."]}, "run_times": {"this_property": ["Drawing of randomly displaced supercells: 1 s on 4 vCPUs (Intel Xeon).", "r²SCAN+rVV10 single point, 162 runs: from 14 s (27 atoms, 3×3×3 k-mesh) to 68 s (45 atoms, 40 k-points) on 16 vCPUs (AMD EPYC), summing to 70 min.", "r²SCAN DFPT permittivity and Born charges with their ground state (9 atoms, 160 k-points, further k-points of its own for the field's response): 96 s on 16 vCPUs (AMD EPYC).", "phono3py and FourPhonon, phonon Boltzmann transport with three-phonon scattering and randomly sampled four-phonon processes, after a fit of force constants to given forces (9 atoms, 1,350 three-phonon q-points): 7.5 min on 16 vCPUs (AMD EPYC).", "Together these used 21 vCPU-hours."]}}